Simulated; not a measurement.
{"formula": "Mg6AgZn", "space_group": "I4/mmm", "property": "plasma frequency and Fermi velocity", "method": {"name": "r²SCAN", "program": "The DFT code and BoltzTraP2 26.3.1", "known_error": "In our tests on 28 metals, its plasma frequencies missed the measured ones by 13% in the median and were mostly too high, most of all in the magnets Fe and FeSn, at 1.7 and 2.6 times the measured."}, "notes": ["BoltzTraP2 interpolated the bands from 759 irreducible k-points. The sums over the Fermi surface are at 300 K, without spin–orbit coupling. The plasma frequency is Drude's, unscreened. All electrons are taken to have one mean free path λ, which isn't calculated. Correlations that make electrons heavier are left out."], "values": {"plasma_frequency_eV": 6.95, "rms_fermi_velocity_1e5_m_per_s": 10.8, "resistivity_times_mean_free_path_1e-16_ohm_m2": 11.7, "lowest_plasma_frequency_eV": 6.69, "highest_plasma_frequency_eV": 7.08, "resistivity_times_mean_free_path_along_best_axis_1e-16_ohm_m2": 11.3, "resistivity_times_mean_free_path_along_worst_axis_1e-16_ohm_m2": 12.5}, "structure": {"cell": {"a": 4.686, "c": 14.643}, "sites": [["Mg", "4e", 0, 0, 0.2496], ["Mg", "8g", 0, 0.5, 0.1092], ["Ag", "2a", 0, 0, 0], ["Zn", "2b", 0, 0, 0.5]], "relaxed_in": "r²SCAN", "starting_structure": "a calculated one from the Alexandria database"}, "ground_state": {"method": "r²SCAN", "program": "dft", "energy_above_hull_meV_per_atom": 42, "magnetic_order": "none"}, "notes_on_the_results": {"notes": ["The plasma frequency is 7.08 eV in the ab plane and 6.69 along c, with a root mean square of 6.95. On their own k-mesh, these sums have 0.32 states per eV and atom at the Fermi level.", "The resistivity times λ is 11.3 × 10⁻¹⁶ Ω m² in the ab plane and 12.5 along c, with a harmonic mean of 11.7."]}, "run_times": {"this_property": ["r²SCAN single point with band energies, 2 runs (8 atoms, 288 k-points): 12 s (bands at 60 k-points) and 13 s (bands at 117 k-points) on 4 vCPUs (AMD EPYC).", "r²SCAN single point with band energies, 5 runs (8 atoms, 288 k-points): from 8 s (bands at 338 k-points) to 12 s (bands at 759 k-points) on 16 vCPUs (AMD EPYC), summing to 48 s.", "BoltzTraP2, band interpolation and Boltzmann transport, 4 runs (8 atoms): from 14 s (5 bands, 60 irreducible k-points) to 21 s (6 bands, 759 irreducible k-points) on 4 vCPUs (AMD EPYC), summing to 63 s.", "Together these used 19 vCPU-minutes."]}}